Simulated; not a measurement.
{"formula": "MnSnRuO6", "space_group": "P4_2nm", "property": "magnetic ordering temperature, exchange couplings and magnons", "method": {"name": "r²SCAN linear response, with a classical Monte Carlo", "program": "The DFT code and UppASD 6.0.2"}, "notes": ["The spins are turned slightly, with all the electrons free to relax, and the energy is mapped on E = −Σ J e·e over pairs of unit vectors, so a positive J favours parallel spins.", "In a ferrimagnet the Curie–Weiss temperature describes only the susceptibility far above the transition, and says little about the transition itself.", "The response leaves out the U with which the crystal was relaxed.", "The Curie–Weiss temperature is much rougher than an ordering temperature, and can have the wrong sign where couplings compete.", "A coupling's neighbours are the number of such pairs that an atom of its first site has, on average.", "The values leave out spin–orbit coupling.", "The remaining notes are on the crystal's structure and ground state.", "The magnetic orders were compared without spin–orbit coupling, which is strong on Ru, and can change which is lowest.", "r²SCAN+U can choose the wrong magnetic order, or give one to a crystal that really has none."], "caution": "Some of these results are doubtful; see the notes after them.", "values": {"curie_temperature_K": 217, "mean_field_temperature_K": 334, "curie_weiss_temperature_K": -364, "model_keeps_the_order": true, "magnon_bandwidth_meV": 89, "spin_wave_stiffness_meV_Å2": 637, "exchange_stiffness_pJ_per_m": 2.6, "mean_spins_with_what_they_induce_μB": {"Mn": 2.97, "Ru": 1.97}, "chief_couplings": [{"pair": "Mn–Ru", "distance_Å": 3.08, "neighbours": 1, "spins": "opposed", "J_meV": -27.9}, {"pair": "Mn–Ru", "distance_Å": 3.58, "neighbours": 2, "spins": "opposed", "J_meV": -19.8}, {"pair": "Mn–Ru", "distance_Å": 3.58, "neighbours": 2, "spins": "opposed", "J_meV": -12.0}, {"pair": "Mn–Ru", "distance_Å": 5.51, "neighbours": 4, "spins": "opposed", "J_meV": -0.44}, {"pair": "Mn–Mn", "distance_Å": 4.57, "neighbours": 4, "spins": "parallel", "J_meV": -1.3}, {"pair": "Mn–Mn", "distance_Å": 5.63, "neighbours": 4, "spins": "parallel", "J_meV": -0.6}, {"pair": "Mn–Mn", "distance_Å": 5.63, "neighbours": 4, "spins": "parallel", "J_meV": 0.0}, {"pair": "Ru–Ru", "distance_Å": 4.57, "neighbours": 4, "spins": "parallel", "J_meV": -1.7}]}, "structure": {"cell": {"a": 4.574, "c": 9.219}, "sites": [["Mn", "2a", 0, 0, 0], ["Sn", "2a", 0, 0, 0.3329], ["Ru", "2a", 0, 0, 0.6663], ["O", "4c", 0.1839, 0.1839, 0.8387], ["O", "4c", 0.2007, 0.2007, 0.5031], ["O", "4c", 0.1961, 0.1961, 0.1583]], "relaxed_in": "r²SCAN+U (U = 1.7 eV on Mn)", "starting_structure": "a calculated one from the Alexandria database"}, "ground_state": {"method": "r²SCAN+U", "program": "dft", "energy_above_hull_meV_per_atom": 46, "magnetic_order": "ferrimagnetic"}, "notes_on_the_results": {"notes": ["In this calculation it is an insulator, with a gap of 0.33 eV. That is judged on a k-mesh, between whose points so narrow a gap may close.", "All of one atom's couplings add up to: Mn +87.3, Ru +85.5 meV. In such a sum each counts as positive where it favours this order. The model fades them out between 7 and 14 Å, and each sum is of the faded ones, though the chief couplings are given whole. In the model, parallel spins lie 94 meV per spin above this order, with the structure held.", "In the model this order is stable against every small turn, so no spiral, canting or other order lies lower.", "The magnons are from linear spin-wave theory without anisotropy. Their stiffness is the geometric mean of three principal values that run from 560 to 810 meV Å².", "The response is on a k-mesh of 144 points, with a smearing of 0.05 eV.", "Moments on 4d and 5d elements, here Ru, often shrink when they're turned far, which this model leaves out.", "With the same couplings, quantum spins that all had one S would have mean-field and Curie–Weiss temperatures (S + 1)/S times as large as these classical ones. But the model's moments differ in size, and if the real spins do too, no such factor holds.", "For Cr, Mn, Fe and Ni, r²SCAN's couplings are usually too strong (judging by Alaei et al., arXiv:2504.15764). Classical spins order too low, which partly hides that in the temperature.", "The remaining notes are on the crystal's structure and ground state.", "The crystal has moments on Ru, which has no U, and in our tests on such compounds so narrow a gap in r²SCAN+U was typically a seventh of HSE06's."]}, "run_times": {"this_property": ["r²SCAN single point (18 atoms, 72 k-points, spin-polarised, light settings): 24 s on 4 vCPUs (AMD EPYC).", "r²SCAN single point with exchange couplings (18 atoms, 144 k-points, spin-polarised): 2.8 min on 16 vCPUs (Intel Xeon).", "UppASD, classical Heisenberg Monte Carlo temperature scan with the model's ground state and spin waves (4 spins and 482 couplings per cell, supercells of some thousands of spins): 2.4 min on 2 vCPUs (AMD EPYC).", "Together these used 51 vCPU-minutes."]}}